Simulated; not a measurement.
{"title": "On ScF₃(100) at its fivefold site, one Sc atom takes 1 NMe₂ in exchange for the surface's halide", "sort": "ligand exchange", "process": "A model of a step in thermal atomic layer etching. Materials and reagents are varied systematically, so this pair needn't be a known or workable etch.", "surface": "ScF₃(100) at its fivefold site. The reacting atom is one of the top Sc atoms, chosen for its low coordination. It starts with 5 F as neighbours, of which no F is terminal.", "notation": "Each energy is that of its equation's right side less the left, so it's negative where energy is released. What isn't in square brackets is a gas. NMe₂ is dimethylamide.", "series": [{"series": "On fluorides and fluorinated surfaces, a metal atom takes 1 NMe₂ in exchange for the surface's halide", "what_changes": "the surface", "here": "ScF₃(100) at its fivefold site"}, {"series": "On ScF₃(100) at its fivefold site, one Sc atom takes 1 of an anionic ligand in exchange for the surface's halide", "what_changes": "the ligand", "here": "NMe₂"}, {"series": "On ScF₃(100) at its fivefold site, one Sc atom takes one NMe₂ after another", "what_changes": "their number", "here": 1}], "method": {"slab": "The slab was cut from the crystal, at r²SCAN+rVV10's lattice, as a stoichiometric and nonpolar one whose ending the learned potential PET-MAD chose. Both its sides were relaxed in r²SCAN+rVV10 before its lowest atoms were held. For this record DFT relaxed all but the 35 held atoms of the slab's 120 (Sc₃₀F₉₀), in a periodic cell of 12.72 by 12.72 Å at 90° (1.62 nm²) that is 32.5 Å high.", "dft": "Plane-wave PAW DFT in our DFT code, with a cutoff of 570 eV (around which the plane waves fade out), the Γ point alone, Gaussian smearing of 0.02 eV and a dipole correction. Each gas is one molecule in a box, at the same cutoff. Structures were converged on r²SCAN+rVV10's own forces, to 0.03 eV/Å unless a doubt says otherwise, by our optimiser, in which a learned potential only chooses the next point. Each energy is then a single point with a search for lower electronic states, magnetic ones included. The values in HSE06-D3(BJ), rev-vdW-DF2, RPBE and ωB97M-V are such single points on r²SCAN+rVV10's structures, and not those methods' own minima or saddles. RPBE has no dispersion term, so can put a state that dispersion binds, as it does a large adsorbed molecule, far too high.", "search": "Each changed surface was searched with the potential PET-MAD-S 1.6, learned from r²SCAN without spin, with D3(BJ) added, in 192 to 528 relaxations from random starts, short hot dynamics, ligands placed anew and hops of anions. Only forms in which every ligand is whole and bonded to the reacting atom, and no other metal atom has moved by over 1.6 Å, were counted. Those counts include a deeper search, from new starts and with more moves of anions, for the surface without its Sc atom and 3 F. The vacancy was also searched without the limit on moves. More starts were then made from these states' forms and their relatives' (with other ligands, or more or fewer, on this slab or a like one), and most were first relaxed and ranked with a second learned potential. Such a start led DFT to the given form of [the surface without its Sc atom and 3 F] and [the surface without its Sc atom and 3 F, with its other metal atoms free to change sites]. This record's counts and times leave out that ranking, and the starts that weren't kept. Molecules' shapes and spins were searched with the learned potential OrbMol-v2. DFT relaxed the lowest one or few of each, and its own lowest is given. A lower form may exist.", "crystal": "The bulk crystal is ScF₃ in the space group Pm-3m, relaxed in r²SCAN+rVV10, with a 5×5×5 mesh of k-points."}, "known_errors": ["This sort missed our check against the temperatures at which chlorosilanes and TiCl₄ begin to etch fluoride powders, which tests only an order. Over 17 cases, the energy of an atom's whole removal from one flat face in r²SCAN+rVV10 put 28 of 38 like pairs (74%) in the measured order, where the mark was 75% and chance gives 50%. Those cases rest on seven slabs, and no other ligand or sort of surface was tested.", "A search with twice the effort and another seed led DFT to a form of one of the changed surfaces over 0.1 eV lower in 11 of 46 repeated cases (by up to 1.33 eV). Those repeats were made without any deeper search. On halides, slabs with 1.5 to 2.1 times the atoms changed 12 cases' energies by 0.076 eV on average (2.1% of their mean size), and by at most 0.22. VASP, on the same structures and where it found the same total moments, changed 26 cases' energies by 0.035 eV on average (1.3% of their mean size), and by at most 0.18. A finer k-mesh changed 24 cases' energies by 0.007 eV on average (0.2% of their mean size), and by at most 0.08.", "With two or more ligands on the atom, one search alone can miss a far lower form. ", "Molecules and crystals passed our check of the changes between like cases, against measured or tabulated enthalpies, which include the vibrations that these energies lack. r²SCAN+rVV10's mean errors, with their shares of the enthalpies' mean size, were 0.17 eV (5%) for 19 sublimations of halides, 0.10 eV (9%) for 13 gaseous dimers and adducts, 0.31 eV (33%) for 9 gas reactions that each exchange two to four F for Cl (half of it from InF₃ alone) and 0.33 eV (35%) for 4 reactions that form gaseous acetylacetonates. In the first two groups its values mostly lie above the enthalpies. On r²SCAN+rVV10's structures the four shares were 4, 8, 50 and 52% in HSE06-D3(BJ); 11, 10, 39 and 46% in rev-vdW-DF2; 43, 42, 41 and 53% in RPBE; 4, 5, 35 and 24% in ωB97M-V.", "Energies are electronic ones, extrapolated to no smearing, with no zero-point, thermal or entropy terms and no spin–orbit coupling. They hold for this slab and coverage, and the slab's size wasn't varied for this case.", "These are differences between minima. No barrier was calculated, nor any decomposition of the ligands, and each gas is the one written molecule, though some would condense or form larger ones."], "doubts": ["Some of these results are doubtful; see the notes after them."], "values": [{"quantity": "energy to take up the last ligand from its acid", "definition": "[the starting surface] + HNMe₂ → [the surface with 1 NMe₂ on its Sc atom and 1 F fewer] + HF", "eV": {"r²SCAN+rVV10": 1.1, "HSE06-D3(BJ)": 1.15, "rev-vdW-DF2": 1.16, "RPBE": 1.74, "ωB97M-V": 1.05}, "agreement": "The 4 methods with dispersion agree on the sign, and span 0.11 eV, or 10% of r²SCAN+rVV10's value. RPBE, without dispersion, has the same sign as r²SCAN+rVV10."}, {"quantity": "energy for the atom to leave with its ligands", "definition": "[the surface with 1 NMe₂ on its Sc atom and 1 F fewer] → [the surface without its Sc atom and 3 F] + ScF₂(NMe₂)", "eV": {"r²SCAN+rVV10": 5.15, "HSE06-D3(BJ)": 5.54, "rev-vdW-DF2": 4.78, "RPBE": 4.05, "ωB97M-V": 5.29}, "agreement": "The 4 methods with dispersion agree on the sign, and span 0.76 eV, or 15% of r²SCAN+rVV10's value. RPBE, without dispersion, has the same sign as r²SCAN+rVV10."}, {"quantity": "energy for the atom to leave as its plain halide", "definition": "[the starting surface] → [the surface without its Sc atom and 3 F] + ScF₃", "eV": {"r²SCAN+rVV10": 5.04, "HSE06-D3(BJ)": 5.53, "rev-vdW-DF2": 4.78, "RPBE": 4.57, "ωB97M-V": 5.09}, "agreement": "The 4 methods with dispersion agree on the sign, and span 0.75 eV, or 15% of r²SCAN+rVV10's value. RPBE, without dispersion, has the same sign as r²SCAN+rVV10."}, {"quantity": "energy of the whole removal from this site", "definition": "[the starting surface] + HNMe₂ → [the surface without its Sc atom and 3 F] + ScF₂(NMe₂) + HF", "eV": {"r²SCAN+rVV10": 6.26, "HSE06-D3(BJ)": 6.69, "rev-vdW-DF2": 5.94, "RPBE": 5.8, "ωB97M-V": 6.33}, "agreement": "The 4 methods with dispersion agree on the sign, and span 0.75 eV, or 12% of r²SCAN+rVV10's value. RPBE, without dispersion, has the same sign as r²SCAN+rVV10."}, {"quantity": "energy of the vacancy's healing", "definition": "[the surface without its Sc atom and 3 F] → [the surface without its Sc atom and 3 F, with its other metal atoms free to change sites]", "eV": {"r²SCAN+rVV10": -0.47, "HSE06-D3(BJ)": -0.46, "rev-vdW-DF2": -0.44, "ωB97M-V": -0.5}}, {"quantity": "energy of the whole removal from the bulk crystal", "definition": "[one Sc atom's share of the bulk crystal] + HNMe₂ → ScF₂(NMe₂) + HF", "eV": {"r²SCAN+rVV10": 4.98, "HSE06-D3(BJ)": 4.86, "rev-vdW-DF2": 4.43, "RPBE": 3.71, "ωB97M-V": 5.03}, "agreement": "The 4 methods with dispersion agree on the sign, and span 0.60 eV, or 12% of r²SCAN+rVV10's value. RPBE, without dispersion, has the same sign as r²SCAN+rVV10."}, {"quantity": "energy to take up the last ligand from another reagent", "definition": "[the starting surface] + Ga(NMe₂)₃ → [the surface with 1 NMe₂ on its Sc atom and 1 F fewer] + GaF(NMe₂)₂", "eV": {"HSE06-D3(BJ)": 0.47, "rev-vdW-DF2": 0.47, "RPBE": 0.83, "ωB97M-V": 0.35}}, {"quantity": "energy of the whole removal from this site by that reagent", "definition": "[the starting surface] + Ga(NMe₂)₃ → [the surface without its Sc atom and 3 F] + ScF₂(NMe₂) + GaF(NMe₂)₂", "eV": {"r²SCAN+rVV10": 5.52, "HSE06-D3(BJ)": 6.01, "rev-vdW-DF2": 5.25, "RPBE": 4.89, "ωB97M-V": 5.63}, "agreement": "The 4 methods with dispersion agree on the sign, and span 0.76 eV, or 14% of r²SCAN+rVV10's value. RPBE, without dispersion, has the same sign as r²SCAN+rVV10."}], "notes": ["In the search for the surface with 1 NMe₂ on its Sc atom and 1 F fewer, the learned potential met a form 0.26 eV below its own lowest, in which a ligand was no longer bonded to the reacting atom, and which DFT didn't calculate. That form was passed over, so the state may be metastable.", "The energies of leaving and removal are to the vacancy at the atom's own site. Adding the energy of healing gives them once its neighbours have moved. The healed form includes a wider rearrangement of the slab."], "states": {"about": "All of these are r²SCAN+rVV10's, unless a key names another method. An atom's number is its place in the cell, and a bonded neighbour is any atom within about 1.3 times the sum of the covalent radii. A slab's gap and edges are those of the whole thin slab at its k-points, surface states and underside included, so they aren't the material's own. Where a molecule has no bound empty level, its LUMO is a state of its box. The dipole is the whole cell's, and is positive where its positive end is on top. Numbers differ from state to state. Positions are those of the reacting atom, its ligands and their bonded neighbours, or of the atoms around a vacancy, with the vacuum along +z.", "each": [{"state": "the starting surface", "formula": "Sc₃₀F₉₀", "bonded_neighbours_Å": {"Sc23": "F70 1.92, F97 1.98, F98 1.99, F99 1.99, F92 1.99"}, "bonds_that_tie_it_to_the_surface_Å": {"Sc23": [1.92, 1.98, 1.99, 1.99, 1.99]}, "bader_charges_e": {"Sc23": 2.27}, "gap_eV": {"r²SCAN+rVV10": 5.96, "HSE06-D3(BJ)": 7.66}, "band_edges_from_the_vacuum_eV": {"r²SCAN+rVV10": {"highest_filled": -10.08, "lowest_empty": -4.12}, "HSE06-D3(BJ)": {"highest_filled": -11.18, "lowest_empty": -3.52}}, "dipole_e_Å": 0.01, "positions_Å": "Sc23 8.91 1.27 15.91; F70 8.82 1.41 13.99; F92 10.78 0.63 16.08; F97 9.55 3.12 16.28; F98 7.06 1.87 16.30; F99 8.31 -0.61 16.11"}, {"state": "the surface with 1 NMe₂ on its Sc atom and 1 F fewer", "formula": "Sc₃₀C₂H₆NF₈₉", "other_starts_relaxed_by_dft_lie_higher_by_eV": [0.05, 0.76, 0.77], "bonded_neighbours_Å": {"Sc23": "F97 2.01, F98 2.01, F70 2.02, F92 2.08, F112 2.10, N120 2.32"}, "bonds_that_tie_it_to_the_surface_Å": {"Sc23": [2.01, 2.01, 2.02, 2.08, 2.1]}, "ligands'_bonds_to_metal_atoms_Å": ["NMe₂: N120–Sc23 2.32, N120–Sc30 2.23"], "rise_from_its_starting_place_Å": 0.01, "bader_charges_e": {"Sc23": 2.24, "N120": -1.26, "sum over the ligands": -0.58}, "gap_eV": {"r²SCAN+rVV10": 3.27, "HSE06-D3(BJ)": 4.6}, "band_edges_from_the_vacuum_eV": {"r²SCAN+rVV10": {"highest_filled": -6.72, "lowest_empty": -3.46}, "HSE06-D3(BJ)": {"highest_filled": -7.42, "lowest_empty": -2.83}}, "dipole_e_Å": 0.6, "positions_Å": "Sc23 9.19 1.16 15.92; Sc30 12.46 0.07 16.08; F70 8.68 1.43 13.98; F92 10.92 0.58 14.91; F97 9.71 3.09 16.10; F98 8.40 -0.69 15.98; F112 7.24 1.79 16.34; N120 10.81 0.62 17.48; C121 10.34 -0.48 18.35; C122 11.15 1.76 18.35; H123 10.07 -1.36 17.77; H124 9.46 -0.18 18.92; H125 11.11 -0.77 19.08; H126 11.92 1.48 19.09; H127 10.28 2.10 18.92; H128 11.52 2.60 17.78"}, {"state": "HNMe₂", "formula": "C₂H₇N", "bonded_neighbours_Å": {"H1": "N2 1.01"}, "bader_charges_e": {"H1": 0.34, "N2": -1.03}}, {"state": "HF", "formula": "HF", "bonded_neighbours_Å": {"H1": "F2 0.92"}, "bader_charges_e": {"H1": 0.72, "F2": -0.72}}, {"state": "the surface without its Sc atom and 3 F", "formula": "Sc₂₉F₈₇", "other_starts_relaxed_by_dft_lie_higher_by_eV": [0.4, 0.5, 0.62, 0.79], "bonded_neighbours_Å": {"Sc13": "F39 1.91, F69 2.00, F68 2.00, F70 2.00, F61 2.01", "Sc25": "F100 1.99, F109 2.03, F77 2.04, F90 2.04, F99 2.08, F101 2.21", "Sc23": "F97 2.00, F108 2.01, F95 2.02, F71 2.03, F92 2.11, F96 2.16", "Sc24": "F74 1.98, F98 2.00, F94 2.00, F108 2.13, F97 2.13, F99 2.14", "Sc28": "F86 2.00, F105 2.01, F106 2.03, F89 2.04, F109 2.11, F100 2.14", "F95": "Sc23 2.02, Sc22 2.11", "F90": "Sc25 2.04, Sc29 2.09"}, "gap_eV": {"r²SCAN+rVV10": 5.6, "HSE06-D3(BJ)": 7.32}, "dipole_e_Å": 0.18, "positions_Å": "Sc13 8.92 1.25 11.89; Sc23 7.74 -3.77 15.88; Sc24 6.18 -6.68 15.83; Sc25 3.96 2.60 15.89; Sc28 1.01 4.07 15.81; F90 2.55 1.25 15.30; F95 9.05 -5.18 15.27"}, {"state": "ScF₂(NMe₂)", "formula": "ScC₂H₆NF₂", "bonded_neighbours_Å": {"Sc1": "F2 1.86, F3 1.86, N4 1.97"}, "bader_charges_e": {"Sc1": 2.05, "F2": -0.74, "F3": -0.74, "N4": -1.27}, "homo_lumo_gap_eV": {"r²SCAN+rVV10": 3.17, "HSE06-D3(BJ)": 3.93}, "positions_Å": "Sc1 9.30 9.29 8.99; F2 8.74 10.01 10.61; F3 10.72 9.92 7.96; N4 8.31 7.73 8.30; C5 8.62 7.06 7.06; C6 7.19 7.12 8.98; H7 7.77 7.08 6.36; H8 8.88 6.00 7.22; H9 9.47 7.53 6.56; H10 6.28 7.15 8.37; H11 6.97 7.64 9.92; H12 7.39 6.07 9.22"}, {"state": "ScF₃", "formula": "ScF₃", "bonded_neighbours_Å": {"Sc1": "F3 1.84, F4 1.84, F2 1.84"}, "bader_charges_e": {"Sc1": 2.16, "F4": -0.72}}, {"state": "the surface without its Sc atom and 3 F, with its other metal atoms free to change sites", "formula": "Sc₂₉F₈₇", "other_starts_relaxed_by_dft_lie_higher_by_eV": [0.77, 0.79, 0.99, 1.0, 1.0, 1.1, 1.26], "bonded_neighbours_Å": {"Sc29": "F69 1.92, F96 1.96, F97 2.02, F91 2.02, F95 2.12", "F95": "Sc22 2.11, Sc29 2.12", "F69": "Sc29 1.92, Sc13 2.10", "F97": "Sc29 2.02, Sc23 2.17", "F96": "Sc29 1.96, Sc25 2.12", "F91": "Sc29 2.02, Sc26 2.12", "Sc26": "F81 1.95, F103 2.03, F104 2.04, F98 2.08, F109 2.09, F91 2.12", "Sc21": "F63 1.96, F105 2.04, F93 2.07, F107 2.10, F108 2.10, F92 2.10"}, "gap_eV": {"r²SCAN+rVV10": 5.53, "HSE06-D3(BJ)": 7.13}, "dipole_e_Å": 1.14}, {"state": "Ga(NMe₂)₃", "formula": "GaC₆H₁₈N₃", "bonded_neighbours_Å": {"Ga1": "N11 1.81, N20 1.81, N2 1.81"}, "bader_charges_e": {"Ga1": 1.65, "N20": -1.27}}, {"state": "GaF(NMe₂)₂", "formula": "GaC₄H₁₂N₂F", "bonded_neighbours_Å": {"Ga1": "F2 1.76, N3 1.79, N12 1.79"}, "bader_charges_e": {"Ga1": 1.75, "F2": -0.75, "N12": -1.28}}]}, "notes_on_the_results": {"doubts": ["In the surface without its Sc atom and 3 F, 3 atoms that lay over 6 Å from the site have moved by over 0.9 Å, so its energy includes a wider rearrangement, and may depend on the cell.", "Against the bulk crystal the vacancy costs 1.28 eV in r²SCAN+rVV10 but 1.83 in HSE06-D3(BJ), so its form may be peculiar to the former."]}, "run_times": ["r²SCAN+rVV10 relaxation in our DFT code, with the learned potential PET-MAD choosing the steps, 19 runs (116 to 128 atoms): 44 to 402 s each on 16 vCPUs (AMD EPYC, AMD EPYC 9755, Intel Xeon).", "r²SCAN+rVV10 single point in our DFT code, with a search for lower electronic states, 19 runs (116 to 128 atoms): 87 to 494 s each on 16 vCPUs (AMD EPYC, AMD EPYC 9755, Intel Xeon, Intel Xeon Platinum 8488C).", "search for low forms with the learned potential PET-MAD and D3(BJ), 3 runs (116 to 128 atoms): 1,313 to 2,608 s each on 16 vCPUs (Intel Xeon).", "search for low forms with the learned potential PET-MAD and D3(BJ), 3 runs (116 to 120 atoms): 1,536 to 3,007 s each on 32 vCPUs (AMD EPYC).", "rev-vdW-DF2 single point in our DFT code, with a search for lower electronic states, 4 runs (116 to 128 atoms): 55 to 255 s each on 16 vCPUs (AMD EPYC, AMD EPYC 9755, Intel Xeon).", "RPBE single point in our DFT code, with a search for lower electronic states, 4 runs (116 to 128 atoms): 38 to 183 s each on 16 vCPUs (AMD EPYC, AMD EPYC 9755, Intel Xeon).", "HSE06-D3(BJ) single point in our DFT code, with a search for lower electronic states, 4 runs (116 to 128 atoms): 18 to 26 s each on one H100.", "ωB97M-V single point in our DFT code, with a search for lower electronic states (120 atoms): 54 s on one H200.", "ωB97M-V single point in our DFT code, with a search for lower electronic states, 3 runs (116 to 128 atoms): 52 to 60 s each on one H100.", "search for a molecule's low forms with the learned potential OrbMol-v2, 6 runs (2 to 28 atoms): 13 to 105 s each on 8 vCPUs (AMD EPYC, Intel Xeon).", "r²SCAN+rVV10 relaxation of a molecule in our DFT code, with the learned potential OrbMol-v2 choosing the steps, 6 runs (2 to 28 atoms): 12 to 39 s each on 16 vCPUs (AMD EPYC).", "r²SCAN+rVV10 single point of a molecule in our DFT code, with a search for lower electronic states, 4 runs (2 to 12 atoms): 32 to 116 s each on 8 vCPUs (AMD EPYC, Intel Xeon).", "rev-vdW-DF2 single point of a molecule in our DFT code, with a search for lower electronic states, 4 runs (2 to 12 atoms): 18 to 61 s each on 8 vCPUs (AMD EPYC, Intel Xeon).", "RPBE single point of a molecule in our DFT code, with a search for lower electronic states, 4 runs (2 to 12 atoms): 9 to 21 s each on 8 vCPUs (AMD EPYC, AMD EPYC 9755).", "HSE06-D3(BJ) single point of a molecule in our DFT code, with a search for lower electronic states, 3 runs (2 to 10 atoms): 19 to 29 s each on 8 vCPUs (AMD EPYC).", "ωB97M-V single point of a molecule in our DFT code, with a search for lower electronic states, 3 runs (2 to 10 atoms): 60 to 83 s each on 8 vCPUs (AMD EPYC).", "HSE06-D3(BJ) single point of a molecule in our DFT code, with a search for lower electronic states (12 atoms): 10 s on one H100.", "ωB97M-V single point of a molecule in our DFT code, with a search for lower electronic states (12 atoms): 18 s on one H100.", "r²SCAN+rVV10 single point of a molecule in our DFT code, with a search for lower electronic states, 2 runs (20 to 28 atoms): 36 to 44 s each on 16 vCPUs (AMD EPYC).", "rev-vdW-DF2 single point of a molecule in our DFT code, with a search for lower electronic states, 2 runs (20 to 28 atoms): 24 s each on 16 vCPUs (AMD EPYC).", "RPBE single point of a molecule in our DFT code, with a search for lower electronic states, 2 runs (20 to 28 atoms): 15 to 16 s each on 16 vCPUs (AMD EPYC).", "HSE06-D3(BJ) single point of a molecule in our DFT code, with a search for lower electronic states, 2 runs (20 to 28 atoms): 13 to 15 s each on one H200.", "ωB97M-V single point of a molecule in our DFT code, with a search for lower electronic states, 2 runs (20 to 28 atoms): 17 to 29 s each on one H200.", "r²SCAN+rVV10 single point of the bulk crystal in our DFT code, with a search for lower electronic states (4 atoms): 5 s on 16 vCPUs (AMD EPYC).", "rev-vdW-DF2 single point of the bulk crystal in our DFT code, with a search for lower electronic states (4 atoms): 4 s on 16 vCPUs (AMD EPYC).", "RPBE single point of the bulk crystal in our DFT code, with a search for lower electronic states (4 atoms): 5 s on 16 vCPUs (AMD EPYC).", "HSE06-D3(BJ) single point of the bulk crystal in our DFT code, with a search for lower electronic states (4 atoms): 13 s on one H200.", "ωB97M-V single point of the bulk crystal in our DFT code, with a search for lower electronic states (4 atoms): 16 s on one H200."]}